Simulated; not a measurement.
{"formula": "NbBO4", "space_group": "I-4", "property": "effective masses", "method": {"name": "r²SCAN without spin–orbit coupling or phonons, as the bare bands' conductivity masses, averaged over each edge's carriers at 300 K", "program": "The DFT code and BoltzTraP2 26.3.1"}, "notes": ["A carrier's mass is the harmonic mean over directions.", "The distance to the next band is the least at one k-point, among the states within 0.1 eV of the edge.", "Coordinates of k are in the reciprocal axes of the conventional cell.", "The remaining notes are on the crystal's structure and ground state.", "In a wide-gap oxide of Ti, V, Nb, Ta, Mo or W, the gap in r²SCAN is typically 0 to 15% below the measured edge of absorption, by our tests."], "caution": "Some of these results are doubtful; see the notes after them.", "values": {"electron_mass_mₑ": 3.4, "electron_masses_by_direction_mₑ": {"in the ab plane": 3.2, "along c": 3.7}, "electron_density_of_states_mass_mₑ": 7.9, "effective_density_of_conduction_states_at_300_K_per_cm3": 5.6e+20, "conduction_bottom_at": "near k = (0.23, 0.53, 0)", "distance_to_the_next_conduction_band_eV": 0.39, "hole_mass_mₑ": 3.0, "hole_masses_by_direction_mₑ": {"in the ab plane": 2.8, "along c": 3.3}, "hole_density_of_states_mass_mₑ": 11, "effective_density_of_valence_states_at_300_K_per_cm3": 9.1e+20, "valence_top_at": "Γ", "distance_to_the_next_valence_band_eV": 0.0}, "structure": {"cell": {"a": 5.292, "c": 7.581}, "sites": [["Nb", "2a", 0, 0, 0], ["B", "2c", 0, 0.5, 0.25], ["O", "8g", 0.0471, 0.2795, 0.139]], "relaxed_in": "r²SCAN", "starting_structure": "a calculated one from the Alexandria database"}, "ground_state": {"method": "r²SCAN", "program": "dft", "energy_above_hull_meV_per_atom": 161, "magnetic_order": "none"}, "notes_on_the_results": {"notes": ["Two bands meet at the valence top, to within 5 meV.", "The remaining notes are on the crystal's structure and ground state.", "The crystal lies 161 meV per atom above another structure of this formula, a measured one (COD 9012847) in space group I4_1/amd."], "on_the_method": {"known_error": "We have no test on bands as narrow as its electrons', whose masses depend strongly on the functional, and whose real carriers often hop as small polarons, while in our tests the holes' masses of nine semiconductors were 13% off HSE06's."}}, "run_times": {"this_property": ["r²SCAN single point with band energies, 6 runs (6 atoms, 108 k-points): from 6 s (bands at 1 k-point) to 18 s (bands at 320 k-points) on 4 vCPUs (AMD EPYC), summing to 78 s.", "BoltzTraP2, band interpolation and Boltzmann transport (6 atoms, 5 bands, 602 irreducible k-points): 12 s on 4 vCPUs (AMD EPYC).", "Together these used 6.0 vCPU-minutes."]}}